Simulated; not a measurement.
{"material": "amorphous SiO₂/largely crystalline HfO₂ with an oxide layer of 75% Mg and 25% La", "family": "dipole layers between amorphous silica and largely crystalline hafnia", "design": {"dopant": "La", "codopant": "Mg", "share": 75}, "added_cations_1e14_per_cm2": {"La": 1.81, "Mg": 5.44}, "method": "Learned potentials made this structure. NEP89 quenched the two films, and PET-MAD relaxed them, and then, with every mass set to 25 u, melted the middle of the stack at 5000 K, held it at 3200 K for 4.5 ps, cooled it to 1400 K in 9 ps and then to 100 K, and relaxed it. r²SCAN at 500 eV (PAW, Γ point, dipole correction) then relaxed it for up to 12 steps, towards 0.12 eV/Å. Atoms tagged 0 stayed where the potentials put them, and those tagged 2 moved as one body. The undoped stacks' and crystalline oxides' values were calculated beforehand in the DFT code, with the same PAW files. A threshold shift is the vacuum step of a blank, which is the same stack with a layer of HfO₂, less this stack's.", "check_against_measurements": "This method missed its check: for six elements, differences between mean shifts were 0.32 V off, where 0.25 was allowed and predicting no change gives 0.44. That supports a large change's direction, and not its size. The other quantities are unchecked.", "limits": "There is no silicon channel, gate metal or fixed charge, and the layer was put at the interface by hand. The potentials have no explicit long-range electrostatics. PET-MAD's energies favour large dipoles more than r²SCAN's do, so it probably exaggerates differences between layers. The slab's free faces can set its gap. The melt's height is fixed by an assumed volume for each oxide, which the added thickness mostly repeats.", "note": "This is one small glass. Its step scatters from glass to glass by 0.6 to 1.2 V, depending on the layer, so only the mean of many is a prediction. A state's shares are as the DFT code divides it among the atoms, and another division would give other shares.", "zero_of_the_shifts": "The blank only adds HfO₂ to HfO₂, which should shift nothing, yet its vacuum step lies 0.26 ± 0.05 V from that of the stack with no layer, for an unknown cause. So the zero of these shifts is unsure by about that much, and those from the blank were mostly more negative than the measured ones.", "threshold_shift_of_all_cells_V": {"mean": -0.414, "standard_error": 0.083, "cells": 127, "mean_from_the_stack_with_no_layer": -0.152}, "r2SCAN": {"vacuum_step_hafnia_less_silica_eV": -0.941, "slab_gap_eV": 4.535, "highest_filled_state_shares": {"Si": 0.0, "O": 0.95, "Hf": 0.05, "Mg": 0.0, "La": 0.0}, "lowest_empty_state_shares": {"Si": 0.0, "O": 0.39, "Hf": 0.61, "Mg": 0.0, "La": 0.0}, "threshold_shift_V": -0.464, "largest_force_left_eV_per_angstrom": 0.074, "dopants": {"La": {"effective_coordination_number": 5.91, "oxygen_bond_angstrom": 2.464, "share_of_its_oxygens_on_Si": 0.55, "share_of_its_oxygens_on_Hf": 0.55}, "Mg": {"effective_coordination_number": 4.18, "oxygen_bond_angstrom": 1.998, "share_of_its_oxygens_on_Si": 0.45, "share_of_its_oxygens_on_Hf": 0.7}}, "Si_O_Si_bridges": 43, "oxygens_on_one_Si": 10, "O_O_bonds": 0}, "structure_from_the_learned_potentials": {"cell_angstrom": [10.5, 10.5, 28.0], "elements": "Si O Si O O Si Si O Si O O O O Si O Si O O O O Si O Si O O Si Si Si O O O O Si O O Si O O O Si O O O Si O Si O O O O O O O Si Si O O O O O O O Si Si Si O Si O O Si O O O Hf O O O Hf Hf O Hf O O O O O O O O O O Hf O O O Hf O O O Hf O O O O O Hf O O O Hf O Hf O Hf Hf O Hf O O O O O Hf Hf O Hf Hf O O O Hf O Hf Hf O O Hf O O O Hf O Hf Hf O O Mg O Mg O Mg La Mg O O O La Mg O O Mg", "tags": "00001100011011111111101000011110101011010100110101001100111000000000110012211121221212212221111111212211222122122122121112221111221221122122211111111111111111111", "positions_angstrom": [[4.75, 7.036, 8.525], [2.42, 5.132, 5.779], [0.911, 1.338, 6.044], [9.968, 1.146, 5.275], [8.02, 9.416, 10.569], [7.395, 5.708, 9.168], [4.015, 5.354, 6.156], [6.361, 6.863, 8.735], [9.177, 10.267, 5.708], [10.332, 8.543, 9.605], [5.669, 10.119, 11.327], [8.077, 5.046, 7.877], [6.206, 3.283, 12.308], [4.309, 0.362, 10.833], [6.946, 5.771, 12.486], [9.664, 9.697, 10.515], [2.495, 5.428, 10.27], [10.061, 6.063, 12.35], [4.48, 0.681, 9.242], [10.034, 9.492, 12.059], [1.374, 4.852, 9.202], [4.184, 5.686, 7.765], [2.927, 6.966, 10.606], [8.884, 2.545, 7.99], [4.571, 6.675, 5.368], [6.017, 2.934, 6.132], [1.333, 4.062, 6.372], [7.152, 0.264, 11.035], [2.33, 8.022, 9.503], [4.037, 9.06, 13.75], [2.571, 7.514, 12.098], [9.097, 10.41, 7.348], [3.689, 4.547, 14.59], [2.568, 8.235, 5.388], [4.152, 1.794, 11.551], [8.727, 3.839, 7.016], [3.059, 9.968, 11.365], [6.984, 1.203, 9.688], [7.56, 3.459, 5.927], [9.624, 5.113, 11.113], [10.188, 4.301, 6.379], [7.818, 0.912, 12.3], [1.618, 2.688, 5.538], [0.97, 7.788, 8.74], [0.701, 6.192, 8.617], [2.795, 9.061, 12.695], [4.386, 8.223, 7.464], [2.143, 4.704, 15.058], [6.209, 0.022, 7.383], [9.843, 0.644, 9.77], [0.701, 8.116, 7.206], [10.209, 9.089, 5.187], [0.209, 4.284, 10.197], [4.844, 2.532, 12.791], [6.171, 10.5, 5.753], [0.667, 1.459, 7.643], [8.63, 6.146, 10.194], [5.467, 1.627, 13.955], [4.454, 7.12, 10.13], [5.818, 1.536, 5.292], [7.659, 10.104, 5.178], [1.819, 3.884, 7.894], [4.148, 8.184, 5.842], [5.887, 1.155, 8.493], [1.2, 8.951, 5.902], [4.926, 4.071, 5.739], [9.696, 1.158, 8.234], [5.078, 9.391, 5.252], [6.552, 4.631, 10.058], [7.043, 4.433, 11.59], [1.77, 10.483, 5.913], [5.759, 2.565, 7.702], [3.892, 5.72, 17.712], [4.337, 2.461, 22.398], [0.336, 9.465, 20.81], [9.226, 5.817, 16.213], [4.385, 0.435, 18.594], [5.654, 9.395, 18.557], [7.003, 7.711, 21.295], [9.457, 8.273, 14.781], [4.339, 5.96, 22.397], [3.194, 0.712, 22.82], [8.891, 2.592, 17.284], [5.636, 7.71, 22.768], [6.329, 1.85, 16.892], [0.339, 5.963, 20.809], [5.587, 9.464, 20.811], [9.359, 4.495, 18.666], [0.384, 4.211, 22.764], [8.113, 2.461, 21.006], [8.115, 5.962, 21.004], [2.551, 4.16, 17.224], [6.881, 0.633, 19.171], [1.515, 7.684, 19.191], [1.249, 2.59, 17.161], [2.877, 7.502, 17.584], [7.422, 3.838, 15.104], [1.383, 0.781, 19.224], [8.443, 4.212, 22.817], [0.046, 6.06, 18.694], [5.584, 2.463, 20.811], [3.195, 7.712, 22.819], [4.223, 3.744, 15.885], [1.345, 5.978, 17.198], [0.334, 2.46, 20.807], [9.588, 2.46, 22.394], [3.192, 4.212, 22.822], [7.208, 9.355, 17.038], [5.634, 4.21, 22.767], [9.591, 9.46, 22.398], [3.733, 2.905, 18.265], [9.588, 5.96, 22.395], [0.387, 0.712, 22.767], [7.973, 4.364, 16.956], [1.752, 4.212, 21.294], [2.865, 9.462, 21.007], [5.506, 2.19, 18.728], [5.587, 5.961, 20.81], [4.35, 7.84, 18.95], [6.841, 7.696, 19.212], [6.788, 6.139, 17.017], [8.445, 0.713, 22.822], [4.339, 9.462, 22.396], [7.002, 0.712, 21.296], [6.916, 7.434, 14.671], [0.357, 9.488, 18.685], [8.164, 7.659, 16.32], [8.601, 3.942, 11.612], [2.862, 2.462, 21.009], [2.866, 5.96, 21.008], [5.624, 6.127, 18.707], [5.635, 0.713, 22.769], [1.751, 0.711, 21.292], [2.875, 9.65, 15.461], [9.646, 7.862, 18.012], [8.114, 9.462, 21.014], [1.753, 7.712, 21.293], [6.501, 4.166, 18.873], [8.444, 7.709, 22.821], [0.386, 7.713, 22.766], [7.001, 4.212, 21.293], [1.409, 4.257, 19.143], [8.063, 0.76, 16.902], [10.478, 2.567, 18.632], [8.707, 0.711, 15.031], [4.614, 5.838, 14.368], [2.704, 1.161, 17.844], [3.751, 3.618, 13.26], [4.907, 7.684, 14.902], [9.59, 0.418, 18.196], [4.818, 1.943, 15.702], [8.216, 7.733, 12.618], [10.028, 10.07, 13.945], [4.442, 8.782, 16.59], [1.615, 9.601, 13.73], [3.218, 0.968, 15.942], [0.66, 6.436, 14.784], [6.536, 5.439, 14.393], [2.531, 7.544, 15.525], [1.742, 9.439, 17.203], [7.511, 2.006, 13.908]]}, "structure_after_r2SCAN": {"cell_angstrom": [10.5, 10.5, 28.0], "elements": "Si O Si O O Si Si O Si O O O O Si O Si O O O O Si O Si O O Si Si Si O O O O Si O O Si O O O Si O O O Si O Si O O O O O O O Si Si O O O O O O O Si Si Si O Si O O Si O O O Hf O O O Hf Hf O Hf O O O O O O O O O O Hf O O O Hf O O O Hf O O O O O Hf O O O Hf O Hf O Hf Hf O Hf O O O O O Hf Hf O Hf Hf O O O Hf O Hf Hf O O Hf O O O Hf O Hf Hf O O Mg O Mg O Mg La Mg O O O La Mg O O Mg", "tags": "00001100011011111111101000011110101011010100110101001100111000000000110012211121221212212221111111212211222122122122121112221111221221122122211111111111111111111", "positions_angstrom": [[4.75, 7.036, 8.525], [2.42, 5.132, 5.779], [0.911, 1.338, 6.044], [9.968, 1.146, 5.275], [7.988, 9.36, 10.436], [7.376, 5.693, 9.153], [4.015, 5.354, 6.156], [6.361, 6.863, 8.735], [9.177, 10.267, 5.708], [10.374, 8.56, 9.607], [5.62, 10.018, 11.202], [8.077, 5.046, 7.877], [6.189, 3.094, 12.108], [4.253, 0.259, 10.717], [6.909, 5.611, 12.442], [9.62, 9.676, 10.485], [2.512, 5.363, 10.228], [10.021, 5.964, 12.317], [4.454, 0.649, 9.152], [9.935, 9.398, 12.025], [1.357, 4.834, 9.187], [4.184, 5.686, 7.765], [2.928, 6.897, 10.557], [8.884, 2.545, 7.99], [4.571, 6.675, 5.368], [6.017, 2.934, 6.132], [1.333, 4.062, 6.372], [7.105, 0.17, 10.97], [2.382, 7.943, 9.418], [4.01, 8.968, 13.574], [2.474, 7.432, 12.02], [9.097, 10.41, 7.348], [3.646, 4.452, 14.389], [2.568, 8.235, 5.388], [4.053, 1.664, 11.46], [8.727, 3.839, 7.016], [2.999, 9.85, 11.21], [6.963, 1.196, 9.691], [7.56, 3.459, 5.927], [9.59, 5.038, 11.066], [10.188, 4.301, 6.379], [7.786, 0.742, 12.257], [1.618, 2.688, 5.538], [0.97, 7.788, 8.74], [0.673, 6.188, 8.641], [2.737, 8.983, 12.563], [4.386, 8.223, 7.464], [2.094, 4.557, 14.84], [6.209, 0.022, 7.383], [9.827, 0.636, 9.769], [0.701, 8.116, 7.206], [10.209, 9.089, 5.187], [0.196, 4.241, 10.162], [4.816, 2.415, 12.644], [6.171, 10.5, 5.753], [0.667, 1.459, 7.643], [8.607, 6.115, 10.189], [5.428, 1.512, 13.81], [4.467, 7.082, 10.14], [5.818, 1.536, 5.292], [7.659, 10.104, 5.178], [1.819, 3.884, 7.894], [4.148, 8.184, 5.842], [5.887, 1.155, 8.493], [1.2, 8.951, 5.902], [4.926, 4.071, 5.739], [9.696, 1.158, 8.234], [5.078, 9.391, 5.252], [6.524, 4.592, 9.986], [7.012, 4.308, 11.505], [1.77, 10.483, 5.913], [5.759, 2.565, 7.702], [3.828, 5.545, 17.505], [4.295, 2.274, 22.158], [0.295, 9.278, 20.57], [9.2, 5.656, 16.186], [4.348, 0.268, 18.384], [5.585, 9.201, 18.328], [6.961, 7.524, 21.056], [9.395, 8.107, 14.676], [4.297, 5.773, 22.157], [3.152, 0.525, 22.58], [8.895, 2.413, 17.064], [5.594, 7.522, 22.528], [6.322, 1.783, 16.697], [0.297, 5.776, 20.57], [5.545, 9.276, 20.572], [9.313, 4.281, 18.52], [0.342, 4.024, 22.525], [8.071, 2.274, 20.767], [8.073, 5.774, 20.765], [2.495, 3.992, 16.994], [6.846, 0.458, 18.92], [1.457, 7.496, 18.956], [1.21, 2.409, 16.92], [2.818, 7.321, 17.369], [7.434, 3.694, 14.932], [1.355, 0.608, 18.996], [8.401, 4.024, 22.578], [-0.028, 5.872, 18.446], [5.542, 2.275, 20.571], [3.153, 7.525, 22.579], [4.193, 3.636, 15.669], [1.304, 5.806, 16.978], [0.292, 2.273, 20.567], [9.546, 2.273, 22.155], [3.15, 4.025, 22.583], [7.144, 9.191, 16.842], [5.592, 4.023, 22.528], [9.549, 9.273, 22.158], [3.702, 2.741, 18.023], [9.546, 5.773, 22.155], [0.345, 0.525, 22.527], [7.917, 4.149, 16.832], [1.71, 4.024, 21.054], [2.823, 9.275, 20.768], [5.449, 2.016, 18.521], [5.545, 5.774, 20.57], [4.294, 7.653, 18.737], [6.798, 7.498, 18.949], [6.687, 5.934, 16.752], [8.403, 0.526, 22.582], [4.297, 9.274, 22.157], [6.96, 0.524, 21.057], [6.868, 7.329, 14.522], [0.319, 9.314, 18.474], [8.103, 7.488, 16.206], [8.577, 3.841, 11.503], [2.82, 2.275, 20.769], [2.824, 5.773, 20.768], [5.559, 5.938, 18.473], [5.593, 0.526, 22.529], [1.709, 0.524, 21.053], [2.848, 9.524, 15.302], [9.588, 7.723, 17.832], [8.072, 9.275, 20.774], [1.712, 7.524, 21.054], [6.482, 3.994, 18.657], [8.403, 7.521, 22.582], [0.344, 7.526, 22.526], [6.959, 4.024, 21.054], [1.377, 4.081, 18.899], [7.996, 0.596, 16.795], [10.457, 2.372, 18.41], [8.643, 0.539, 14.933], [4.565, 5.749, 14.201], [2.675, 1.01, 17.642], [3.754, 3.55, 13.053], [4.876, 7.583, 14.715], [9.545, 0.251, 18.039], [4.785, 1.84, 15.541], [8.118, 7.638, 12.524], [9.968, 9.941, 13.896], [4.408, 8.633, 16.407], [1.579, 9.542, 13.595], [3.217, 0.829, 15.767], [0.579, 6.287, 14.623], [6.483, 5.312, 14.351], [2.481, 7.412, 15.317], [1.694, 9.285, 16.996], [7.471, 1.869, 13.825]]}, "run_times": ["melt and quench of 2 cells with the learned potential PET-MAD, 64 runs (161 atoms): 1,964 to 5,217 s each on 4 vCPUs (AMD EPYC, Intel Xeon).", "r²SCAN relaxation, 127 runs (161 atoms): 102 to 968 s each on 16 vCPUs (AMD EPYC, Intel Xeon).", "HSE06 single point, 4 runs (161 atoms): 380 to 702 s each on 16 vCPUs (AMD EPYC, Intel Xeon)."]}